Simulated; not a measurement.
{"formula": "Sr2AuNpS5", "space_group": "Cmc2_1", "property": "Bader charges", "method": {"name": "r²SCAN, with Bader's analysis of the density", "program": "our DFT code", "known_error": "In our tests on over 100 crystals, our DFT code's and VASP's mean charges of an element differed by 0.01 e in the median, and by about 0.3 e at most, in perchlorates, where our DFT code's match a calculation with all the electrons."}, "notes": ["Sites are numbered by element in the order of the structure's list, and are given only where an element's atoms differ by 0.05 e or more.", "A Bader charge is not an oxidation state: in a salt it's usually smaller, and in an alloy it also counts how the atoms share the space.", "Our own script averages the atoms' charges, and gives any maximum of the density on a bond between two like atoms of a non-metal or metalloid to those atoms.", "Electrons between the atoms, as in an electride, count as an atom's unless the density has a maximum there.", "The values leave out spin–orbit coupling.", "The remaining notes are on the crystal's structure and ground state.", "A partly filled 5f shell has several states in r²SCAN, and a calculation can end in one that is up to 0.1 eV per atom above the lowest, with another gap and another ranking of the magnetic orders.", "The ground state's moments on neptunium are the spins alone, without the orbital moments that spin–orbit coupling brings. The real moments on neptunium, and their order, may be quite different, or they may vanish.", "r²SCAN puts the filled 5f levels of neptunium too high and the empty ones too low, which can close a gap.", "r²SCAN can give a metal moments that are too large, or that the real one lacks, and can choose the wrong order."], "caution": "The crystal's structure or ground state is in some doubt; see the notes after the results.", "structure": {"cell": {"a": 3.962, "b": 17.618, "c": 12.456}, "sites": [["Sr", "4a", 0, 0.1175, 0], ["Sr", "4a", 0, 0.1255, 0.3643], ["Au", "4a", 0, 0.4635, 0.239], ["Np", "4a", 0, 0.1991, 0.6753], ["S", "4a", 0, 0.0461, 0.6325], ["S", "4a", 0, 0.2951, 0.0272], ["S", "4a", 0, 0.3016, 0.3255], ["S", "4a", 0, 0.3493, 0.6795], ["S", "4a", 0, 0.498, 0.9199]], "relaxed_in": "r²SCAN", "starting_structure": "a calculated one from the Alexandria database"}, "values": {"mean_charges_e": {"Sr": 1.56, "Au": 0.15, "Np": 2.02, "S": -1.06}, "charges_of_unlike_sites_e": {"S1": -0.61, "S2": -1.21, "S3": -1.19, "S4": -1.28, "S5": -1.0}, "mean_basin_volumes_Å3": {"Sr": 18.8, "Au": 23.0, "Np": 18.8, "S": 27.6}}, "ground_state": {"method": "r²SCAN", "program": "our DFT code", "energy_above_hull_meV_per_atom": 77, "magnetic_order": "antiferromagnetic", "kind_of_order_is_decided_in_this_method": false}, "notes_on_the_results": {"notes": ["The remaining notes are on the crystal's structure and ground state.", "The magnetic order is undecided, since the states that were compared may fill their orbitals differently.", "Spin–orbit coupling takes the ground state's density of states at the Fermi level from 0.23 to 0.34 per eV per atom."]}, "run_times": {"this_property": ["Our DFT code, r²SCAN single point with Bader charges (18 atoms, 240 k-points, spin-polarised): 8.2 min on 16 vCPUs (AMD EPYC)."]}}